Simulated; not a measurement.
{"material": "amorphous Hf₀.₆Ti₀.₄O₁.₄₅N₀.₃₆ on monolayer MoS₂", "family": "amorphous insulators on monolayer channels", "design": {"channel": "MoS2", "host": "Hf", "guest": "Ti", "share": 0.4, "nitrogen": 0.2}, "what": "one periodic stack of amorphous Hf₀.₆Ti₀.₄O₁.₄₅N₀.₃₆ and monolayer MoS₂, with two interfaces", "formula": "Hf24Mo12Ti16H8N16O60S24", "method": "A stack is periodic, with one perfect trigonal prismatic sheet of 12 formula units between the two faces of a film of the insulator. The film was melted and quenched alone by the learned potential PET-MAD, with every mass set to 25 u, and four hydrogens on each face, which extra anions balance (two H₂O in an oxide). Restraints kept it within 21 Å, the anions apart, and each hydrogen on an anion near its face. That potential, with D3's dispersion, laid the sheet on the film and set the stack's height. Then r²SCAN+rVV10 relaxed its atoms for up to about eight steps at Γ, and r²SCAN at one other k-point lined up the sheet and the film's middle by the potentials at their atoms. The insulator's edges are medians over 6 cells of the glass alone, which PET-MAD quenched and r²SCAN relaxed. They are from PBE0 with 1/ε∞ of exact exchange, in one snapshot of PET-MAD's zero-point and 300 K vibrations. The sheet is cut from the 2H crystal, as r²SCAN+rVV10 relaxes that. Its edges are the free sheet's in HSE06, each moved as spin–orbit coupling moves r²SCAN's. The code is our DFT code, but for the crystal, the spin–orbit shifts and the glass's ε∞, which are VASP's.", "check_against_measurements": {"summary": "This method failed its check, against 20 barriers for holes by photoemission on MoS₂ and WS₂ of one or more layers. A change of insulator was 1.31 eV off (root mean square), where 0.5 was allowed and predicting no change gives 1.28. The values were 1.0 eV off, and the worst, one each of TiO₂ and ZnO, 2.5 eV. Three changes of channel on silica were 0.95 eV off, against 0.57. Six conduction edges by internal photoemission were from 0.4 eV too low to 1.4 eV too high. These figures are from before hydrogen was tethered to the anions in the melt. The channel's gap, which the barrier for electrons subtracts, is unchecked, as are the density, the permittivity and the bonds.", "properties": {}}, "caveats": ["The barriers rest on the dipoles of the film's faces, which the potential and the assumed amount of hydrogen set, and the standard errors leave that out. The potential feels no long-range field, and nothing keeps a film unpolarised. So a stack's barriers are for the film's middle, between faces whose own can differ by 2 eV. An insulator that is grown on a sheet may meet it quite differently, and its screening of the sheet's gap isn't included.", "A stack has a gap if r²SCAN gives it over 0.3 eV at its one k-point. The others are averaged in, and the mean is unsound if they are the majority.", "By our own rule, a cell is partly crystallised if its cations' strongest Bragg peak is over half a perfect crystal's. Glassy ones have 0.15 to 0.4 of it, and some lie between.", "The hybrid's gaps of these glasses can miss those of real films by about 2 eV either way. Silica's is 9.9 eV against a measured 8.9 (Afanas'ev and Stesmans, 2000).", "The quick quench leaves defects in some films, such as molecules of water, or silicon with under four anions."], "against_photoemission": "This very pair wasn't compared. In the check's Hf₀.₆₄Al₀.₃₆O₁.₈₂ on multilayer MoS₂, the barrier for holes is 0.34 eV below one group's measured value. In the check's HfO₂ on multilayer MoS₂, the barrier for holes is 0.19 eV above the median of 2 series of measurements (whose values span 0.2 eV). Nitrogen moves the valence edge, and this design may miss by another amount.", "this_stack": {"electron_barrier_ev": 0.785, "hole_barrier_ev": 1.156, "r2scan_gap_at_one_k_point_ev": 1.894}, "mean_of_all_stacks": {"electron_barrier_ev": 1.142, "hole_barrier_ev": 0.796, "percent_with_a_gap": 100.0}, "partly_crystallised": false, "strongest_bragg_peak_of_the_cations": 0.269, "closest_pair_across_without_hydrogen": {"atoms": "S–O", "angstrom": 2.81}, "hydrogens_on_no_anion": 0, "oxygens_with_two_or_more_hydrogens": 0, "quench_ps": 14.1, "structure_from_learned_potential": {"lattice_angstrom": [[11.0, 0.0, 0.0], [-5.5, 9.526, 0.0], [0.0, 0.0, 23.06]], "sites_fractional": [["Mo", 0.161, 0.657, 0.0644], ["S", 0.827, 0.324, 0.997], ["S", 0.8281, 0.3237, 0.132], ["Mo", 0.3282, 0.9901, 0.0641], ["S", 0.9915, 0.6559, 0.9976], ["S", 0.9934, 0.6568, 0.1322], ["Mo", 0.1606, 0.1572, 0.0643], ["S", 0.8273, 0.8225, 0.9988], ["S", 0.8279, 0.8246, 0.1326], ["Mo", 0.3281, 0.4901, 0.0647], ["S", 0.9938, 0.1567, 0.9968], ["S", 0.9946, 0.158, 0.1319], ["Mo", 0.4939, 0.8235, 0.065], ["S", 0.1617, 0.4904, 0.9968], ["S", 0.1604, 0.4887, 0.1309], ["Mo", 0.4936, 0.3231, 0.065], ["S", 0.1607, 0.9898, 0.9969], ["S", 0.162, 0.9914, 0.1319], ["Mo", 0.6596, 0.6555, 0.0658], ["S", 0.3279, 0.3237, 0.9972], ["S", 0.3267, 0.3231, 0.1321], ["Mo", 0.8276, 0.9914, 0.0648], ["S", 0.4949, 0.6569, 0.9982], ["S", 0.4929, 0.657, 0.1328], ["Mo", 0.6615, 0.1573, 0.0645], ["S", 0.3278, 0.8227, 0.9972], ["S", 0.3281, 0.8247, 0.1319], ["Mo", 0.8264, 0.4888, 0.0652], ["S", 0.4948, 0.1575, 0.997], ["S", 0.4948, 0.1575, 0.1315], ["Mo", 0.9947, 0.8238, 0.0652], ["S", 0.6599, 0.4892, 0.9982], ["S", 0.6602, 0.4891, 0.133], ["Mo", 0.9933, 0.323, 0.0641], ["S", 0.6602, 0.9898, 0.9973], ["S", 0.6608, 0.9911, 0.1323], ["O", 0.7228, 0.1527, 0.513], ["O", 0.5455, 0.1873, 0.4641], ["N", 0.2789, 0.3549, 0.8063], ["O", 0.2483, 0.9462, 0.477], ["N", 0.4485, 0.0256, 0.2692], ["Hf", 0.1275, 0.3885, 0.7725], ["Hf", 0.241, 0.8792, 0.8182], ["O", 0.6383, 0.8359, 0.7613], ["Hf", 0.3046, 0.4016, 0.511], ["Hf", 0.2564, 0.725, 0.7009], ["Ti", 0.0581, 0.0534, 0.5521], ["O", 0.4126, 0.6079, 0.4583], ["Ti", 0.9475, 0.2903, 0.4996], ["O", 0.2054, 0.1779, 0.4979], ["Ti", 0.6145, 0.0654, 0.4387], ["O", 0.1606, 0.0025, 0.5989], ["Ti", 0.6173, 0.0515, 0.3065], ["Ti", 0.0094, 0.1337, 0.6888], ["O", 0.712, 0.474, 0.4133], ["N", 0.6526, 0.1882, 0.6233], ["O", 0.5153, 0.3017, 0.8108], ["O", 0.2535, 0.3069, 0.5932], ["O", 0.8723, 0.9363, 0.7045], ["O", 0.092, 0.7274, 0.5611], ["Ti", 0.8025, 0.8594, 0.4751], ["O", 0.6016, 0.8843, 0.4438], ["Hf", 0.2807, 0.9063, 0.5632], ["O", 0.4757, 0.0133, 0.3779], ["N", 0.1382, 0.4373, 0.5066], ["Ti", 0.3471, 0.0349, 0.3341], ["O", 0.412, 0.8458, 0.5342], ["Ti", 0.3901, 0.3529, 0.3773], ["N", 0.6955, 0.6698, 0.5052], ["Ti", 0.0181, 0.5695, 0.814], ["O", 0.4463, 0.6755, 0.8595], ["O", 0.9938, 0.1607, 0.7719], ["O", 0.9358, 0.5085, 0.3364], ["O", 0.4146, 0.1439, 0.7025], ["Hf", 0.6352, 0.5104, 0.6473], ["O", 0.7217, 0.9896, 0.8485], ["O", 0.9712, 0.9369, 0.413], ["O", 0.6204, 0.8884, 0.3063], ["Hf", 0.3223, 0.1823, 0.6339], ["N", 0.9837, 0.536, 0.6529], ["O", 0.7186, 0.7503, 0.4024], ["Hf", 0.5194, 0.0411, 0.6944], ["O", 0.8987, 0.4925, 0.5153], ["O", 0.8393, 0.6807, 0.631], ["O", 0.9565, 0.0864, 0.6062], ["O", 0.6696, 0.1913, 0.7457], ["N", 0.7404, 0.4723, 0.711], ["Hf", 0.9103, 0.523, 0.4246], ["N", 0.4955, 0.5349, 0.3625], ["N", 0.0962, 0.7179, 0.7494], ["N", 0.4018, 0.8786, 0.7565], ["O", 0.2227, 0.0449, 0.8166], ["O", 0.9538, 0.1276, 0.4838], ["O", 0.165, 0.6599, 0.2405], ["O", 0.1307, 0.6234, 0.4225], ["O", 0.1213, 0.3407, 0.684], ["Hf", 0.7071, 0.3669, 0.7888], ["Ti", 0.2316, 0.5375, 0.4104], ["Hf", 0.1464, 0.658, 0.3226], ["O", 0.6763, 0.6631, 0.8906], ["N", 0.4141, 0.1411, 0.56], ["O", 0.3421, 0.6954, 0.3596], ["O", 0.2921, 0.5706, 0.7276], ["Hf", 0.7646, 0.0829, 0.5941], ["Ti", 0.1077, 0.8813, 0.4165], ["N", 0.172, 0.8566, 0.3455], ["Hf", 0.0719, 0.5339, 0.5736], ["O", 0.3354, 0.8967, 0.6458], ["N", 0.9317, 0.4116, 0.764], ["Ti", 0.9285, 0.6343, 0.6961], ["O", 0.9636, 0.7165, 0.4512], ["O", 0.3939, 0.9158, 0.8711], ["Hf", 0.8748, 0.6697, 0.5415], ["O", 0.7353, 0.1371, 0.3808], ["Hf", 0.5141, 0.7468, 0.5247], ["N", 0.9464, 0.8798, 0.5257], ["Hf", 0.9205, 0.3, 0.3363], ["Hf", 0.8509, 0.9599, 0.7992], ["Hf", 0.324, 0.486, 0.6515], ["O", 0.6117, 0.9269, 0.6502], ["Ti", 0.3583, 0.1442, 0.4706], ["Hf", 0.5205, 0.867, 0.8292], ["Hf", 0.0816, 0.1438, 0.4112], ["O", 0.0012, 0.177, 0.3426], ["O", 0.8467, 0.1563, 0.6787], ["O", 0.4341, 0.3808, 0.6753], ["Ti", 0.6815, 0.829, 0.6892], ["O", 0.8453, 0.7651, 0.7884], ["O", 0.233, 0.3573, 0.4144], ["O", 0.2536, 0.6165, 0.6204], ["O", 0.1357, 0.4603, 0.3393], ["O", 0.9252, 0.3433, 0.4256], ["O", 0.8315, 0.5166, 0.8475], ["O", 0.7709, 0.2014, 0.2752], ["O", 0.5657, 0.6471, 0.6654], ["O", 0.1535, 0.5345, 0.8353], ["O", 0.4535, 0.3715, 0.4578], ["O", 0.4301, 0.5581, 0.5686], ["O", 0.1794, 0.1381, 0.7007], ["O", 0.9591, 0.9458, 0.8718], ["Hf", 0.8369, 0.3291, 0.6802], ["Ti", 0.6243, 0.5649, 0.4332], ["Ti", 0.6112, 0.2441, 0.5521], ["O", 0.7103, 0.9042, 0.5445], ["O", 0.0711, 0.7458, 0.8638], ["Hf", 0.8642, 0.7178, 0.8662], ["O", 0.9261, 0.3112, 0.5818], ["N", 0.4344, 0.2571, 0.3097], ["N", 0.2602, 0.1168, 0.3952], ["O", 0.6511, 0.4265, 0.5731], ["Hf", 0.5448, 0.7508, 0.3691], ["Hf", 0.3308, 0.2175, 0.7724], ["H", 0.4521, 0.0551, 0.2271], ["H", 0.1666, 0.6058, 0.2081], ["H", 0.3988, 0.2676, 0.27], ["H", 0.5405, 0.3046, 0.3031], ["H", 0.3446, 0.6186, 0.8624], ["H", 0.3571, 0.4366, 0.8284], ["H", 0.5832, 0.6492, 0.8827], ["H", 0.0603, 0.9958, 0.865]]}, "structure_after_r2scan": {"lattice_angstrom": [[11.0, 0.0, 0.0], [-5.5, 9.526, 0.0], [0.0, 0.0, 23.06]], "sites_fractional": [["Mo", 0.1835, 0.6111, 0.0601], ["S", 0.8509, 0.2784, 0.9909], ["S", 0.8489, 0.2773, 0.1268], ["Mo", 0.3505, 0.9446, 0.0587], ["S", 0.0174, 0.6099, 0.9919], ["S", 0.0144, 0.6098, 0.1268], ["Mo", 0.1832, 0.111, 0.0596], ["S", 0.852, 0.776, 0.9924], ["S", 0.8509, 0.7785, 0.1265], ["Mo", 0.3495, 0.4441, 0.0609], ["S", 0.0179, 0.1134, 0.9918], ["S", 0.0158, 0.1105, 0.1271], ["Mo", 0.5169, 0.7775, 0.0596], ["S", 0.1844, 0.4451, 0.9924], ["S", 0.1822, 0.4441, 0.1282], ["Mo", 0.5165, 0.2781, 0.0591], ["S", 0.1841, 0.9453, 0.9913], ["S", 0.1846, 0.9444, 0.1272], ["Mo", 0.6827, 0.6102, 0.0596], ["S", 0.3492, 0.2784, 0.9919], ["S", 0.35, 0.2765, 0.1277], ["Mo", 0.8506, 0.9451, 0.0586], ["S", 0.5141, 0.6087, 0.9932], ["S", 0.5173, 0.6117, 0.1281], ["Mo", 0.684, 0.111, 0.0585], ["S", 0.3494, 0.7763, 0.9918], ["S", 0.3519, 0.7797, 0.1269], ["Mo", 0.849, 0.4438, 0.059], ["S", 0.517, 0.1119, 0.991], ["S", 0.5181, 0.1115, 0.1257], ["Mo", 0.0186, 0.7779, 0.0595], ["S", 0.6824, 0.4446, 0.9912], ["S", 0.6828, 0.4438, 0.1272], ["Mo", 0.0165, 0.2782, 0.0597], ["S", 0.6825, 0.9429, 0.991], ["S", 0.6846, 0.9453, 0.1267], ["O", 0.7178, 0.1678, 0.5143], ["O", 0.5411, 0.2044, 0.4669], ["N", 0.2797, 0.371, 0.8056], ["O", 0.2456, 0.9592, 0.4787], ["N", 0.4396, 0.0413, 0.2698], ["Hf", 0.1248, 0.4024, 0.775], ["Hf", 0.2316, 0.8909, 0.8209], ["O", 0.6304, 0.8492, 0.764], ["Hf", 0.3017, 0.4167, 0.5127], ["Hf", 0.2475, 0.7376, 0.7032], ["Ti", 0.053, 0.0655, 0.5542], ["O", 0.4052, 0.6224, 0.4598], ["Ti", 0.9436, 0.3087, 0.5015], ["O", 0.2014, 0.192, 0.4998], ["Ti", 0.6088, 0.0823, 0.4404], ["O", 0.1561, 0.0163, 0.6009], ["Ti", 0.6101, 0.0695, 0.3087], ["Ti", 0.0039, 0.1481, 0.6916], ["O", 0.7078, 0.4902, 0.4122], ["N", 0.6479, 0.1999, 0.6245], ["O", 0.5081, 0.3033, 0.812], ["O", 0.2502, 0.3237, 0.5949], ["O", 0.8656, 0.9519, 0.708], ["O", 0.0866, 0.7386, 0.5631], ["Ti", 0.7987, 0.8659, 0.4801], ["O", 0.5764, 0.8977, 0.4437], ["Hf", 0.2728, 0.9203, 0.5656], ["O", 0.4738, 0.0457, 0.3777], ["N", 0.1348, 0.4527, 0.5079], ["Ti", 0.3364, 0.0498, 0.3339], ["O", 0.4083, 0.8632, 0.5393], ["Ti", 0.3796, 0.3681, 0.3774], ["N", 0.6921, 0.6764, 0.5072], ["Ti", 0.0116, 0.5801, 0.8179], ["O", 0.4392, 0.6897, 0.8617], ["O", 0.9906, 0.1758, 0.7748], ["O", 0.9337, 0.5224, 0.3373], ["O", 0.4106, 0.1585, 0.7033], ["Hf", 0.6309, 0.5251, 0.6503], ["O", 0.7149, 0.0074, 0.85], ["O", 0.9655, 0.9498, 0.4173], ["O", 0.6113, 0.9058, 0.3083], ["Hf", 0.317, 0.1981, 0.6357], ["N", 0.9786, 0.5523, 0.6552], ["O", 0.7084, 0.767, 0.4063], ["Hf", 0.5128, 0.0535, 0.6955], ["O", 0.8957, 0.5023, 0.5157], ["O", 0.833, 0.6963, 0.6352], ["O", 0.9495, 0.0939, 0.6086], ["O", 0.6661, 0.2043, 0.7456], ["N", 0.7344, 0.486, 0.7141], ["Hf", 0.9062, 0.5382, 0.4251], ["N", 0.4871, 0.5491, 0.3625], ["N", 0.0892, 0.7298, 0.7538], ["N", 0.3946, 0.8918, 0.7585], ["O", 0.2117, 0.0556, 0.8182], ["O", 0.9509, 0.1455, 0.4877], ["O", 0.1744, 0.6711, 0.2419], ["O", 0.1257, 0.638, 0.4226], ["O", 0.1184, 0.3541, 0.6862], ["Hf", 0.7017, 0.377, 0.7909], ["Ti", 0.2253, 0.5499, 0.4119], ["Hf", 0.1446, 0.6724, 0.3234], ["O", 0.6648, 0.6723, 0.8886], ["N", 0.4093, 0.1571, 0.5617], ["O", 0.336, 0.7104, 0.3605], ["O", 0.2853, 0.5849, 0.7294], ["Hf", 0.7614, 0.0966, 0.595], ["Ti", 0.1032, 0.8948, 0.4188], ["N", 0.1669, 0.87, 0.3474], ["Hf", 0.0696, 0.5481, 0.577], ["O", 0.3273, 0.9092, 0.6482], ["N", 0.9267, 0.425, 0.7661], ["Ti", 0.922, 0.6484, 0.6999], ["O", 0.9591, 0.7291, 0.4532], ["O", 0.3856, 0.9282, 0.8735], ["Hf", 0.8668, 0.6738, 0.5456], ["O", 0.7312, 0.1496, 0.3824], ["Hf", 0.505, 0.762, 0.5256], ["N", 0.9428, 0.8883, 0.5296], ["Hf", 0.9168, 0.3136, 0.3379], ["Hf", 0.8439, 0.9754, 0.8017], ["Hf", 0.3216, 0.5021, 0.654], ["O", 0.6104, 0.941, 0.6514], ["Ti", 0.3524, 0.1574, 0.4718], ["Hf", 0.5132, 0.8816, 0.8316], ["Hf", 0.0729, 0.1557, 0.4143], ["O", 0.9981, 0.1911, 0.3447], ["O", 0.8445, 0.1725, 0.6796], ["O", 0.4302, 0.3947, 0.6772], ["Ti", 0.676, 0.8421, 0.6922], ["O", 0.8386, 0.7804, 0.7896], ["O", 0.2266, 0.3704, 0.4171], ["O", 0.2505, 0.6312, 0.6221], ["O", 0.1335, 0.4741, 0.3407], ["O", 0.9221, 0.3579, 0.4262], ["O", 0.8241, 0.5283, 0.849], ["O", 0.7651, 0.2163, 0.2773], ["O", 0.5594, 0.66, 0.6682], ["O", 0.1471, 0.5447, 0.8385], ["O", 0.4489, 0.3868, 0.4578], ["O", 0.4269, 0.575, 0.5701], ["O", 0.1733, 0.1499, 0.7017], ["O", 0.9487, 0.9574, 0.8743], ["Hf", 0.8305, 0.3426, 0.681], ["Ti", 0.6188, 0.5777, 0.4338], ["Ti", 0.607, 0.2591, 0.5539], ["O", 0.7048, 0.9176, 0.5422], ["O", 0.0611, 0.7574, 0.8664], ["Hf", 0.855, 0.7287, 0.867], ["O", 0.9227, 0.3253, 0.5841], ["N", 0.3912, 0.2615, 0.3045], ["N", 0.2514, 0.1283, 0.3976], ["O", 0.657, 0.446, 0.5761], ["Hf", 0.5374, 0.7662, 0.3704], ["Hf", 0.3253, 0.2274, 0.7741], ["H", 0.4455, 0.0587, 0.2263], ["H", 0.1956, 0.6273, 0.2108], ["H", 0.3181, 0.2486, 0.2741], ["H", 0.484, 0.3101, 0.2826], ["H", 0.3378, 0.6298, 0.8654], ["H", 0.3614, 0.4557, 0.8252], ["H", 0.5716, 0.6584, 0.8801], ["H", 0.0501, 0.0076, 0.8676]]}, "definitions": "The barrier for holes is the channel's valence edge less the insulator's, and that for electrons is the insulator's conduction edge less the channel's. By our own rule, the glass's valence edge passes over one filled level for every 20 anions, which in oxides usually puts it 0.2 to 0.7 eV under the highest, and with nitrogen can put it further. Its conduction edge passes over up to as many empty levels that are spread over fewer than ten atoms.", "run_times": ["r²SCAN and HSE06 on the channel in our DFT code, 2 runs (3 to 12 atoms): 8 to 30 s each on 16 vCPUs (AMD EPYC, Intel Xeon).", "melt, quench and vibrations of the glass with PET-MAD, 6 runs (104 atoms): 2,170 to 2,314 s each on 4 vCPUs (AMD EPYC).", "r²SCAN relaxation of the glass in our DFT code, 6 runs (104 atoms): 270 to 651 s each on 16 vCPUs (AMD EPYC, Intel Xeon).", "levels of the glass in our DFT code, once with HSE06 and twice with dielectric-dependent PBE0, 6 runs (104 atoms): 491 to 787 s each on 16 vCPUs (AMD EPYC).", "melt and quench of the film with PET-MAD, 16 runs (124 atoms): 1,857 to 2,975 s each on 4 vCPUs (AMD EPYC).", "relaxation of the sheet on the film with PET-MAD and D3, 16 runs (160 atoms): 439 to 855 s each on 4 vCPUs (AMD EPYC).", "r²SCAN+rVV10 relaxation of the stack in our DFT code, 16 runs (160 atoms): 104 to 198 s each on 16 vCPUs (AMD EPYC, Intel Xeon)."]}